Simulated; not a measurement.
{"formula": "Zn2GaCr3Te8", "space_group": "R-3m", "property": "orbital make-up of the electronic states", "method": {"name": "r²SCAN+rVV10, with Löwdin's projections of the states", "program": "our DFT code", "known_error": "In our tests on 61 crystals, our DFT code and VASP agreed within 0.05 eV on a centre and 1 point on a share nine times in ten, but another choice of orbitals often changes a share by 10 to 60% of itself, and typically moves a centre by 0.1 eV, or by 0.3 for an early metal's d and 0.7 for a metal's p."}, "notes": ["Our DFT code projects the states on free atoms' orbitals, made orthogonal by Löwdin's method, and our own script averages over energy, so counts and shares are approximate.", "A shell's centre is the mean energy of the middle 80% of its filled states, over all its element's atoms, and its marks are the means around their 10% and 90% points. Its count includes its share of the bonds, so a formally empty shell has one too.", "In our tests against measurement (in arXiv:1505.05245 and arXiv:2007.11150), r²SCAN put the d states of Zn and Cd 1.6 to 3.2 eV too high.", "Energies are from the Fermi level, and states are counted down to −17 eV. A shell may have gaps between its marks, so its centre is a mean and needn't be a level. Weight in a distant band can pull a mark far out, and the centre too.", "Densities of states are of both spins, and are converged to about 5%, except beside narrow peaks and in dips. Those at the Fermi level are averaged over about 0.1 eV, so beside a steep edge they take in its tail.", "The rest of the states lies in shells that aren't named, such as most elements' outer s, or in no orbital, as between the atoms. Most metals' empty p shells aren't projected on, so their neighbours' counts and shares take in part of that weight.", "These states are calculated without spin–orbit coupling, which would split Te 5p.", "The remaining notes are on the crystal's structure and ground state.", "The ground state's band edges weren't searched for again with spin–orbit coupling, so its gap with that may be too wide. The ground state's two gaps alone don't show whether spin–orbit coupling has inverted the bands.", "r²SCAN+rVV10 can give a metal moments that are too large, or that the real one lacks, and can choose the wrong order."], "caution": "The crystal's structure or ground state is in some doubt; see the notes after the results.", "values": {"filled_shells": {"Zn 3d": {"electrons_per_atom": 10.0, "centre_eV": -7.47, "lower_mark_eV": -7.6, "upper_mark_eV": -7.4}, "Ga 4s": {"electrons_per_atom": 1.2, "centre_eV": -6.95, "lower_mark_eV": -12.3, "upper_mark_eV": -3.0}, "Ga 4p": {"electrons_per_atom": 1.9, "centre_eV": null, "lower_mark_eV": null, "upper_mark_eV": -1.6}, "Cr 3d": {"electrons_per_atom": 4.8, "centre_eV": -2.37, "lower_mark_eV": -4.2, "upper_mark_eV": -1.4}, "Te 5s": {"electrons_per_atom": 1.8, "centre_eV": -11.38, "lower_mark_eV": -12.3, "upper_mark_eV": -8.5}, "Te 5p": {"electrons_per_atom": 4.6, "centre_eV": -2.84, "lower_mark_eV": -5.3, "upper_mark_eV": -0.9}}, "states_at_the_fermi_level_per_eV_per_atom": 0.016, "mean_states_per_eV_per_atom_in_ranges_from_the_fermi_level": {"−1.5 to 0 eV": 0.43, "−0.3 to 0 eV": 0.11, "0 to 0.3 eV": 0.011, "0 to 1.5 eV": 0.33}, "shares_at_the_fermi_level_percent": {"Te 5p": 89, "Cr 3d": 3, "Ga 4s": 2, "Ga 4p": 2, "Zn 3d": 1, "Te 5s": 1, "the rest": 4}, "states_at_the_fermi_level_per_eV_per_atom_of_its_element": {"Zn 3d": 0.001, "Ga 4s": 0.004, "Ga 4p": 0.003, "Cr 3d": 0.002, "Te 5s": 0.0, "Te 5p": 0.024}}, "structure": {"cell": {"a": 8.078, "c": 19.641}, "sites": [["Zn", "6c", 0, 0, 0.377], ["Ga", "3a", 0, 0, 0], ["Cr", "9d", 0.5, 0, 0.5], ["Te", "6c", 0, 0, 0.2417], ["Te", "18h", 0.156, 0.844, 0.0884]], "relaxed_in": "r²SCAN+rVV10", "starting_structure": "a calculated one, made by putting other elements into a structure from the Materials Project or the Crystallography Open Database and relaxing it with the learned potential PET-OMat"}, "ground_state": {"method": "r²SCAN+rVV10", "program": "our DFT code", "energy_above_hull_meV_per_atom": 37, "magnetic_order": "antiferromagnetic"}, "notes_on_the_results": {"notes": ["Part of Ga 4p lies far down, among the s bands, which pull its lower mark down to −11.8 eV, and can pull its centre too, which comes out at −5.76 eV, so neither is given as a value.", "Within 1.5 eV of the Fermi level the density of states, per eV and atom and averaged over about 0.1 eV, is highest (0.75) at the lower end of that range. Within 1.5 eV of the Fermi level it is lowest (0.010) at +0.10 eV.", "The remaining notes are on the crystal's structure and ground state.", "The ground state's bands, in r²SCAN+rVV10, touch or overlap only slightly, and that functional can close a real gap."]}, "run_times": {"this_property": ["Our DFT code, r²SCAN+rVV10 single point with density of states (28 atoms, 5×5×5 k-mesh, 10×10×10 k-mesh for the density of states, spin-polarised): 4.4 min on 16 vCPUs (AMD EPYC)."]}}